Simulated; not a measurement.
{"formula": "CrP4", "space_group": "C2/c", "property": "altermagnetism and spin splitting", "method": {"name": "r²SCAN", "program": "dft", "known_error": "Its classing of a given order agreed with a second analysis for all 137 antiferromagnets in our tests, so it is as sure as the calculated order and structure."}, "notes": ["The remaining notes are on the crystal's structure and ground state.", "r²SCAN can choose the wrong magnetic order, or give one to a crystal that really has none."], "caution": "The crystal's structure or ground state is in some doubt; see the notes after the results.", "values": {"is_altermagnet": false, "largest_spin_moment_within_a_sphere_μB": 1.49}, "structure": {"cell": {"a": 5.188, "b": 10.848, "c": 5.924, "beta": 111.2}, "sites": [["Cr", "4e", 0, 0.0699, 0.25], ["P", "8f", 0.2269, 0.2729, 0.8115], ["P", "8f", 0.2273, 0.4163, 0.319]], "relaxed_in": "r²SCAN", "starting_structure": "a calculated one from the Materials Project"}, "ground_state": {"method": "r²SCAN", "program": "dft", "energy_above_hull_meV_per_atom": 0, "magnetic_order": "antiferromagnetic"}, "notes_on_the_results": {"notes": ["In the calculated order, spins are opposed in all of the Cr–Cr pairs at 3.33 Å. The real crystal's pattern can be another.", "It isn't an altermagnet, since a translation takes one spin's atoms to the other's, which makes the two spins' bands the same at every k-point. None of the orders that were searched is one.", "The remaining notes are on the crystal's structure and ground state.", "Calculated moments can open a gap as narrow as this crystal's in one that is really a metal, as r²SCAN's do in TaSe₂, though a real gap may also be wider."]}}